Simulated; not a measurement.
{"formula": "CuGe12Si16P3", "space_group": "P1", "property": "effective masses", "method": {"name": "r²SCAN without spin–orbit coupling or phonons, as the bare bands' conductivity masses, averaged over each edge's carriers at 300 K", "program": "The DFT code and BoltzTraP2 26.3.1"}, "notes": ["A carrier's mass is the harmonic mean over directions.", "The distance to the next band is the least at one k-point, among the states within 0.1 eV of the edge.", "Coordinates of k are in the reciprocal axes of the conventional cell.", "The remaining notes are on the crystal's structure and ground state.", "In an intermetallic compound, boride, carbide or silicide of a transition metal, the gap in r²SCAN can be too wide as well as too narrow."], "caution": "Some of these results are doubtful; see the notes after them.", "structure": {"cell": {"a": 6.719, "b": 10.271, "c": 10.274, "alpha": 81.73, "beta": 83.77, "gamma": 70.95}, "sites": [["Cu", "1a", 0.0025, 0.0008, -0.0011], ["Ge", "1a", 0.3537, 0.8012, 0.3449], ["Ge", "1a", 0.3541, 0.6704, 0.7226], ["Ge", "1a", 0.3643, 0.2878, 0.852], ["Ge", "1a", 0.486, 0.1821, 0.4218], ["Ge", "1a", 0.4929, 0.5605, 0.2978], ["Ge", "1a", 0.4986, 0.0463, 0.8004], ["Ge", "1a", 0.8581, 0.6127, 0.9139], ["Ge", "1a", 0.8601, 0.3513, 0.6588], ["Ge", "1a", 0.8801, 0.9806, 0.8011], ["Ge", "1a", 0.9755, 0.3707, 0.8706], ["Ge", "1a", 0.9828, 0.1142, 0.605], ["Ge", "1a", 0.9866, 0.5002, 0.486], ["Si", "1a", 0.3584, 0.0408, 0.5968], ["Si", "1a", 0.359, 0.5483, 0.0939], ["Si", "1a", 0.3618, 0.168, 0.2119], ["Si", "1a", 0.3629, 0.4191, 0.4711], ["Si", "1a", 0.4845, 0.4311, 0.6757], ["Si", "1a", 0.4899, 0.8114, 0.5496], ["Si", "1a", 0.5006, 0.312, 0.0503], ["Si", "1a", 0.5027, 0.9304, 0.1684], ["Si", "1a", 0.861, 0.7349, 0.5354], ["Si", "1a", 0.8641, 0.1051, 0.3976], ["Si", "1a", 0.8716, 0.8633, 0.153], ["Si", "1a", 0.8713, 0.4782, 0.2801], ["Si", "1a", 0.9752, 0.8718, 0.36], ["Si", "1a", 0.9745, 0.7547, 0.7368], ["Si", "1a", 0.9838, 0.6295, 0.1183], ["Si", "1a", 0.9862, 0.2481, 0.2291], ["P", "1a", 0.3529, 0.9194, 0.9779], ["P", "1a", 0.4792, 0.6939, 0.9305], ["P", "1a", 0.8644, 0.2235, 0.0376]], "relaxed_in": "r²SCAN", "starting_structure": "a calculated one from the Open Quantum Materials Database"}, "values": {"electron_mass_mₑ": 0.35, "electron_masses_by_direction_mₑ": {"along [011]": 0.16, "at 31° from a": 0.58, "at 11° from [1−11]": 1.5}, "electron_density_of_states_mass_mₑ": 0.71, "effective_density_of_conduction_states_at_300_K_per_cm3": 1.5e+19, "conduction_bottom_at": "zone-boundary point k = (0.5, 0, 0)", "distance_to_the_next_conduction_band_eV": 0.19, "hole_mass_mₑ": 0.37, "hole_masses_by_direction_mₑ": {"at 18° from [01−1]": 0.18, "at 18° from [111]": 0.5, "at 19° from [1−10]": 2.6}, "hole_density_of_states_mass_mₑ": 0.88, "effective_density_of_valence_states_at_300_K_per_cm3": 2.1e+19, "valence_top_at": "Γ", "distance_to_the_next_valence_band_eV": 0.03}, "ground_state": {"method": "r²SCAN", "program": "dft", "energy_above_hull_meV_per_atom": 70, "magnetic_order": "none"}, "notes_on_the_results": {"notes": ["The gap of these bands, 0.25 eV, is well under HSE06's with spin–orbit coupling, 0.58, so a light band's mass is probably too light."], "on_the_method": {"known_error": "These bands' gap is far from HSE06's, which our tests don't cover, and a light band's mass can then be off by a factor of two or more."}}, "run_times": {"this_property": ["r²SCAN single point with band energies, 6 runs (32 atoms, 40 k-points): from 39 s (bands at 14 k-points) to 3.2 min (bands at 320 k-points) on 16 vCPUs (AMD EPYC), summing to 13 min.", "BoltzTraP2, band interpolation and Boltzmann transport (32 atoms, 6 bands, 582 irreducible k-points): 24 s on 4 vCPUs (Intel Xeon).", "Together these used 3.4 vCPU-hours."]}}